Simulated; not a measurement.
{"formula": "Pb2(VO)3(SeO3)5", "space_group": "Pnma", "property": "the gap and the moments in a hybrid functional", "method": {"name": "a hybrid functional, starting from the crystal as relaxed in r²SCAN+U (U = 1 eV on V)", "program": "dft", "settings": {"hybrid": "B3LYP"}, "run_in": "B3LYP", "as_run": ["The DFT code calculated the crystal as relaxed in r²SCAN+U, with no atom moved and in its magnetic order, in B3LYP, which has 20% exact exchange at every range, with parameters fitted to molecules."], "in_general": "Bands and any moments are made self-consistent in the hybrid from the ground state's magnetic order, with atoms held and without spin–orbit coupling. The less a crystal screens, the more exact exchange it needs. In our tests against 125 nonmagnetic solids' measured gaps, HSE06 was mostly nearer where PBE0 gave under 5 eV, which averaged 0.5 too wide. PBE0 was nearer above. Beyond 6.5 eV both fell short. The DFT code gives the levels and the moments, and our own scripts find the band edges among them.", "caveats": ["Spin–orbit coupling, which is left out, may narrow this gap. In our tests on 186 insulators with lead, pooled over methods from PBE and r²SCAN to hybrids and G₀W₀, it took 0.3 eV off the gap in the median, and up to 1.4."]}, "notes": ["The DFT code calculated the crystal as relaxed in r²SCAN+U, with no atom moved and in its magnetic order, in B3LYP, which has 20% exact exchange at every range, with parameters fitted to molecules."], "structure": {"cell": {"a": 17.003, "b": 10.741, "c": 9.064}, "sites": [["Pb", "4c", 0.1908, 0.25, 0.1215], ["Pb", "4c", 0.2824, 0.25, 0.6416], ["V", "4c", 0.4776, 0.25, 0.5206], ["V", "8d", 0.1575, 0.5068, 0.4697], ["Se", "4c", 0.0616, 0.25, 0.601], ["Se", "8d", 0.0462, 0.0195, 0.1831], ["Se", "8d", 0.1862, 0.5205, 0.824], ["O", "4c", 0.04, 0.25, 0.7796], ["O", "4c", 0.4292, 0.25, 0.3681], ["O", "8d", 0.0573, 0.1159, 0.0324], ["O", "8d", 0.085, 0.6012, 0.4588], ["O", "8d", 0.0901, 0.6127, 0.1169], ["O", "8d", 0.1211, 0.0855, 0.2825], ["O", "8d", 0.1298, 0.1299, 0.603], ["O", "8d", 0.215, 0.5656, 0.649], ["O", "8d", 0.2423, 0.6227, 0.919], ["O", "8d", 0.2492, 0.6014, 0.3612]], "relaxed_in": "r²SCAN+U (U = 1 eV on V)", "starting_structure": "a measured one from the Crystallography Open Database"}, "values": {"band_gap_by_B3LYP_in_eV": 4.03}, "notes_on_the_results": {"notes": ["Band gap (B3LYP): 4.03 eV, direct, at Γ. Spin–orbit coupling, which is left out, may narrow this gap. In our tests on 186 insulators with lead, pooled over methods from PBE and r²SCAN to hybrids and G₀W₀, it took 0.3 eV off the gap in the median, and up to 1.4. r²SCAN+U's own gap is 2.36 eV, and direct.", "Moments in B3LYP: V1 0.71 (0.72 before), V2 0.70 (0.71 before) μB, with a net moment of 0.00 μB per formula unit."]}, "run_times": {"this_calculation": ["B3LYP single point with band energies (112 atoms, 4 k-points, bands at 1 k-point, spin-polarised): 6.8 min on 32 vCPUs (AMD EPYC)."]}}